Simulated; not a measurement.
{"material": "BaPt5", "space_group": "P6/mmm (191)", "method": "Plane-wave PAW DFT in our DFT code, on a perfect, fully ordered crystal, which may really be disordered, or stable only at another pressure or temperature. The main method, r²SCAN, relaxed it at 0 K within its space group, and searched its primitive cell for a lower electronic or magnetic state. Its Fermi surface is in r²SCAN, PBEsol, LAK (the meta-GGA of Lebeda, Aschebrock and Kümmel), HSE06 and r²SCAN with spin–orbit coupling, all from that structure and any moments, with no further search. Spin–orbit coupling is left out unless it's named. The interpolated bands were cut into sheets at a row of energies, for a thermal mean at 295 K, and Chambers's formula was summed over the electrons' semiclassical orbits on them, without magnetic breakdown. Except in any section on phonons, the scattering isn't calculated. Every state is assumed to have either the same mean free path λ or the same relaxation time, whose size then cancels from the weak-field Hall coefficient. In r²SCAN, PBEsol, LAK, HSE06 and r²SCAN with spin–orbit coupling the sheets are the program's coarser ones, since the run with the usual ones failed. The Hall tensors for assumed scattering in r²SCAN, PBEsol, LAK, HSE06 and r²SCAN with spin–orbit coupling, at 295 K, and any bands' parts of them, come instead from further runs, in which our own code summed the weak-field limit of Chambers's formula over the sheets' triangles, with no orbits. Those sheets were cut at the usual accuracy.", "definitions": "The Hall tensor R is that of E = (R B) × J, and is negative for electrons. Its mean is a third of its trace. The Hall density is 1/|eR|, from that mean, and counts the carriers only for a single round pocket. ρλ is the resistivity times an equal path, and its mean is that of the mean conductivity. The Hall mobility is the size of the mean R over the mean resistivity, so in an anisotropic metal it mixes directions. It's left out where the anisotropy is extreme, or puts it above the mobility for every choice of axes. The ballistic conductance is per area of the named plane. x lies along a, y in the plane of a and b, and z at right angles to both.", "tests": "Our tests, as shares of a Hall tensor's largest component (or of 0.5e-10 m³/C, if that is more), for assumed scattering: in the main method, finer meshes and sheets moved about 4,000 metals' tensors at 0 K by a median 0.3%, about one in 100 by over 10%, and the worst by 56%. Our own sum over the triangles stands in for the orbits where the usual sheets failed, where ρλ differs over tenfold between directions, or where the tensors at 0 and 295 K lie very far apart. In PBEsol, VASP with BoltzTraP2 repeated 131 cells of up to 8 atoms within a median 2.5% for equal paths and 5% for equal times, though a tenth were over about 20% off, and the worst 73%. The finer settings moved the mean transverse magnetoresistance at 100 T nm by a median 0.3% of itself and up to 20%, where it's over 0.001%. HSE06's k-mesh is twice as coarse as the others', and neither it nor the phonons' meshes were tested.", "lab_check": "Our Hall coefficients missed their lab check, which was fixed beforehand for equal paths. In 15 nonmagnetic compounds at room temperature, two of them silicides and none an aluminide, the main method's differed from the measured ones by a median 59%, with one sign wrong, and 5 of 14 elements' signs were wrong too. For equal times the compounds' differed by 57%, with no sign wrong. With the phonons' own scattering they differed by 39%, with no sign wrong, in the 14 that gave a value. Most of the measurements are of films or were read off figures, and three doubtful ones were left out. Other studies of three of our worst misses, which we looked for only afterwards, differ from those used by up to tenfold and lie nearer to ours, so these figures may overstate our errors up to twofold.", "series": ["The Ba–Pt system: Hall coefficients", "Crystals in P6/mmm with 2+3 Pt and 1 X in the primitive cell: Hall coefficients", "Crystals in P6/mmm with 1 Ba and 2+3 X in the primitive cell: Hall coefficients"], "doubts": ["Some of these results are doubtful; see the notes after them."], "with_the_phonons'_scattering": "Its phonons weren't calculated, so its stability is unchecked too.", "Hall_coefficient_at_295_K_for_assumed_scattering_1e-10_m3_C": {"r²SCAN": {"equal_mean_free_paths": {"field along a": -0.88, "field along c": 1.24, "mean": -0.174}, "equal_relaxation_times": {"field along a": 1.1, "field along c": 3.23, "mean": 1.81}}, "PBEsol": {"equal_mean_free_paths": {"field along a": -1.2, "field along c": 0.907, "mean": -0.496}, "equal_relaxation_times": {"field along a": 0.676, "field along c": 3.22, "mean": 1.52}}, "LAK": {"equal_mean_free_paths": {"field along a": -0.446, "field along c": 1.55, "mean": 0.219}, "equal_relaxation_times": {"field along a": 1.43, "field along c": 3.56, "mean": 2.14}}, "HSE06": {"equal_mean_free_paths": {"field along a": -0.301, "field along c": 1.64, "mean": 0.346}, "equal_relaxation_times": {"field along a": 1.1, "field along c": 3.18, "mean": 1.79}}, "r²SCAN with spin–orbit coupling": {"equal_mean_free_paths": {"field along a": -1.1, "field along c": 2.47, "mean": 0.086}, "equal_relaxation_times": {"field along a": 0.099, "field along c": 2.35, "mean": 0.849}}}, "its_mean_for_equal_paths": {"sign": "The methods disagree on its sign.", "range_across_methods_1e-10_m3_C": 0.842, "as_percent_of_their_mean_size": 320.0, "equal_times_give_the_opposite_sign_in": ["r²SCAN", "PBEsol"]}, "from_that_mean": {"LAK": {"sign": "as of holes", "Hall_density_1e22_per_cm3": 28.5, "Hall_density_per_atom": 5.52, "Hall_mobility_for_each_nm_of_path_cm2_V_s": 0.154}, "HSE06": {"sign": "as of holes", "Hall_density_1e22_per_cm3": 18.0, "Hall_density_per_atom": 3.5, "Hall_mobility_for_each_nm_of_path_cm2_V_s": 0.247}}, "by_band_in_r²SCAN_for_equal_paths": {"about": "The bands near the Fermi level, upwards in energy, but for those with next to no part. Two that a screw axis sticks together on a face of the zone count as one.", "bands": [{"percent_of_the_conductivity": 5.3, "part_of_the_mean_Hall_coefficient_1e-10_m3_C": 0.621}, {"percent_of_the_conductivity": 11.7, "part_of_the_mean_Hall_coefficient_1e-10_m3_C": 1.3}, {"percent_of_the_conductivity": 26.1, "part_of_the_mean_Hall_coefficient_1e-10_m3_C": 3.63}, {"percent_of_the_conductivity": 56.9, "part_of_the_mean_Hall_coefficient_1e-10_m3_C": -5.71}, {"percent_of_the_conductivity": 0.0, "part_of_the_mean_Hall_coefficient_1e-10_m3_C": -0.022}]}, "magnetoresistance": {"about": "The rise of the resistivity in a field, in % and to no finer than 0.001, for equal paths. It depends only on the field times the path. A mean is over fields and currents along x, y and z. These values have no lab check.", "transverse_mean": {"r²SCAN": {"100 T nm": 3.3, "1000 T nm": 60.0}, "PBEsol": {"100 T nm": 3.2, "1000 T nm": 60.0}, "LAK": {"100 T nm": 3.2, "1000 T nm": 59.0}, "HSE06": {"100 T nm": 3.1, "1000 T nm": 56.0}, "r²SCAN with spin–orbit coupling": {"100 T nm": 2.3, "1000 T nm": 60.0}}, "longitudinal_mean": {"r²SCAN": {"100 T nm": 1.3, "1000 T nm": 14.0}, "PBEsol": {"100 T nm": 1.3, "1000 T nm": 14.0}, "LAK": {"100 T nm": 1.3, "1000 T nm": 14.0}, "HSE06": {"100 T nm": 1.3, "1000 T nm": 14.0}, "r²SCAN with spin–orbit coupling": {"100 T nm": 0.73, "1000 T nm": 11.0}}, "in_r²SCAN_at_100_T_nm": {"field along x": {"current along x": 1.6, "current along y": 3.6, "current along z": 4.2}, "field along y": {"current along x": 3.6, "current along y": 1.7, "current along z": 4.3}, "field along z": {"current along x": 2.1, "current along y": 2.1, "current along z": 0.63}}}, "Fermi_surface": {"r²SCAN": {"rho_lambda_1e-16_ohm_m2": {"along a": 17.1, "along c": 10.5, "mean": 14.2}, "mean_speed_1e5_m_s": 5.56, "ballistic_conductance_1e15_S_m2": {"(0001)": 0.598, "(10-10)": 0.435, "(11-20)": 0.444, "(10-11)": 0.58}}, "PBEsol": {"rho_lambda_1e-16_ohm_m2": {"along a": 16.5, "along c": 10.6, "mean": 13.9}, "mean_speed_1e5_m_s": 5.27, "ballistic_conductance_1e15_S_m2": {"(0001)": 0.603, "(10-10)": 0.449, "(11-20)": 0.457, "(10-11)": 0.588}}, "LAK": {"rho_lambda_1e-16_ohm_m2": {"along a": 17.4, "along c": 10.4, "mean": 14.2}, "mean_speed_1e5_m_s": 5.62, "ballistic_conductance_1e15_S_m2": {"(0001)": 0.599, "(10-10)": 0.428, "(11-20)": 0.437, "(10-11)": 0.579}}, "HSE06": {"rho_lambda_1e-16_ohm_m2": {"along a": 17.6, "along c": 9.97, "mean": 14.0}, "mean_speed_1e5_m_s": 6.66, "ballistic_conductance_1e15_S_m2": {"(0001)": 0.619, "(10-10)": 0.425, "(11-20)": 0.434, "(10-11)": 0.592}}, "r²SCAN with spin–orbit coupling": {"rho_lambda_1e-16_ohm_m2": {"along a": 20.0, "along c": 12.8, "mean": 16.8}, "mean_speed_1e5_m_s": 4.87, "ballistic_conductance_1e15_S_m2": {"(0001)": 0.5, "(10-10)": 0.373, "(11-20)": 0.378, "(10-11)": 0.486}}}, "at_0_K": {"Hall_coefficient_1e-10_m3_C": {"r²SCAN": {"equal_mean_free_paths": {"field along a": -3.21, "field along c": 0.109, "mean": -2.11}, "equal_relaxation_times": {"field along a": 1.01, "field along c": 2.89, "mean": 1.64}}}, "largest_change_of_a_component_with_finer_meshes_and_sheets_in_r²SCAN": {"equal_mean_free_paths": {"1e-10_m3_C": 0.18, "percent_of_the_largest_component": 5.5}, "equal_relaxation_times": {"1e-10_m3_C": 0.042, "percent_of_the_largest_component": 1.5}}}, "copper_calculated_likewise": {"Hall_coefficient_at_295_K_1e-10_m3_C": {"with_the_phonons'_scattering": {"r²SCAN": -0.399, "PBEsol": -0.389, "RPBE": -0.477}, "equal_mean_free_paths": {"r²SCAN": -0.357, "PBEsol": -0.358, "LAK": -0.35, "HSE06": -0.375}, "equal_relaxation_times": {"r²SCAN": -0.452, "PBEsol": -0.453, "LAK": -0.444, "HSE06": -0.472}}, "transverse_magnetoresistance_at_100_T_nm_percent": {"r²SCAN": 0.027, "PBEsol": 0.027, "LAK": 0.027, "HSE06": 0.028}}, "structure_in_r²SCAN": {"conventional_cell": {"lengths_A": [5.5774, 5.5774, 4.3163], "angles_deg": [90.0, 90.0, 120.0]}, "primitive_vectors_A": [[5.5774, 0.0, 0.0], [-2.7887, 4.8302, 0.0], [0.0, 0.0, 4.3163]], "fractional_sites": [["Ba", 0.0, 0.0, 0.0], ["Pt", 0.3333, 0.6667, 0.0], ["Pt", 0.6667, 0.3333, 0.0], ["Pt", 0.5, 0.0, 0.5], ["Pt", 0.0, 0.5, 0.5], ["Pt", 0.5, 0.5, 0.5]]}, "notes_on_the_results": {"doubts": ["In HSE06 the program warned of a possible lower state, with a gap or unpaired spins, though true metals can get that warning too. None was searched for.", "The mean Hall coefficient's sign depends on the scattering: r²SCAN's for equal paths is the opposite of that for equal times, and so may be wrong.", "At 0 K, finer settings move r²SCAN's Hall tensor for equal paths by over 5% of its largest component.", "In r²SCAN its bands' parts of the mean Hall coefficient for equal paths nearly cancel, so unequal scattering could change even its sign.", "In PBEsol the Hall tensor's terms change sharply with energy, which our row of energies may not resolve, so at 295 K it may be 10% off or more."]}, "run_times": ["r²SCAN relaxation of the crystal, with a search for lower electronic states, in our DFT code (6 atoms): 49 s on 32 vCPUs (AMD EPYC).", "r²SCAN Fermi sheets at 295 K, with their orbits in a magnetic field, in our DFT code, in which at least one calculation stopped for want of memory: 67 s on 16 vCPUs (Intel Xeon).", "r²SCAN Fermi sheets at 295 K, with their orbits in a magnetic field, in our DFT code (6 atoms): 53 s on 16 vCPUs (AMD EPYC 9R45).", "r²SCAN Fermi sheets at 0 K, with their orbits in a magnetic field, in our DFT code, 2 runs (6 atoms): 68 to 105 s each on 16 vCPUs (AMD EPYC 9755, Intel Xeon).", "PBEsol Fermi sheets at 295 K, with their orbits in a magnetic field, in our DFT code, in which at least one calculation stopped for want of memory: 44 s on 16 vCPUs (AMD EPYC 9755).", "PBEsol Fermi sheets at 295 K, with their orbits in a magnetic field, in our DFT code (6 atoms): 164 s on 16 vCPUs (Intel Xeon).", "LAK Fermi sheets at 295 K, with their orbits in a magnetic field, in our DFT code, in which at least one calculation stopped for want of memory: 28 s on 16 vCPUs (AMD EPYC).", "LAK Fermi sheets at 295 K, with their orbits in a magnetic field, in our DFT code (6 atoms): 78 s on 16 vCPUs (Intel Xeon).", "HSE06 Fermi sheets at 295 K, with their orbits in a magnetic field, in our DFT code, in which at least one calculation stopped for want of memory: 46 s on 16 vCPUs (AMD EPYC).", "HSE06 Fermi sheets at 295 K, with their orbits in a magnetic field, in our DFT code (6 atoms): 55 s on 16 vCPUs (AMD EPYC).", "r²SCAN with spin–orbit coupling Fermi sheets at 295 K, with their orbits in a magnetic field, in our DFT code, in which at least one calculation stopped for want of memory: 93 s on 16 vCPUs (AMD EPYC).", "r²SCAN with spin–orbit coupling Fermi sheets at 295 K, with their orbits in a magnetic field, in our DFT code (6 atoms): 123 s on 16 vCPUs (Intel Xeon).", "r²SCAN Fermi sheets at 295 K, for the sum over their triangles, in our DFT code (6 atoms): 486 s on 16 vCPUs (AMD EPYC).", "PBEsol Fermi sheets at 295 K, for the sum over their triangles, in our DFT code (6 atoms): 521 s on 16 vCPUs (AMD EPYC).", "LAK Fermi sheets at 295 K, for the sum over their triangles, in our DFT code (6 atoms): 645 s on 16 vCPUs (Intel Xeon).", "HSE06 Fermi sheets at 295 K, for the sum over their triangles, in our DFT code (6 atoms): 801 s on 16 vCPUs (Intel Xeon).", "r²SCAN with spin–orbit coupling Fermi sheets at 295 K, for the sum over their triangles, in our DFT code (6 atoms): 1,231 s on 16 vCPUs (Intel Xeon)."]}